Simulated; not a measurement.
{"formula": "SrPdGa3", "space_group": "Cmcm", "property": "vacancy", "of": {"defect": "Sr vacancy", "charge": 0}, "method": {"name": "r²SCAN supercell, relaxed in a fixed cell", "program": "dft", "known_error": "In 25 pure metals the vacancy's energy was 0.3 eV from the measured one on average and up to 1.1 eV off; no alloy or metallic compound was checked, and of magnetic compounds only two oxides, whose O vacancies were 0.3 and 0.9 eV too high."}, "notes": ["It is in a supercell of 60 atoms that repeats every 10.5 Å.", "In the compound the chemical potential of Sr is at most its element's, and wherever it is lower, the vacancy costs less by as much."], "structure": {"cell": {"a": 6.431, "b": 10.451, "c": 5.991}, "sites": [["Sr", "4c", 0, 0.2351, 0.25], ["Pd", "4c", 0, 0.9011, 0.25], ["Ga", "4c", 0, 0.6599, 0.25], ["Ga", "8e", 0.2804, 0, 0]], "relaxed_in": "r²SCAN", "starting_structure": "a calculated one from the Materials Project"}, "values": {"formation_energy_with_its_atom_put_in_its_element_eV": 3.55, "the_same_with_no_atom_moved_eV": 3.75, "element_as": "fcc Sr (space group Fm-3m, ferromagnetic in r²SCAN, unlike the real metal; the moments lower that metal by about 8 meV per Sr atom)", "change_of_net_moment_muB": 0.0}, "ground_state": {"method": "r²SCAN", "program": "dft", "energy_above_hull_meV_per_atom": 0, "magnetic_order": "none"}, "notes_on_the_results": {"notes": ["Relaxing moves the nearest atoms: 12 Ga by 0.09 Å inwards on average; 5 Pd by 0.06 Å outwards on average.", "A learned potential (PET-OMat) gave DFT its first guess, and found no other low minimum by pushing the atoms around this vacancy."]}, "run_times": {"this_property": ["The learned potential PET-OMat, relaxations of a supercell with a vacancy (59 atoms, 1 defect position): 25 s on 16 vCPUs (AMD EPYC).", "r²SCAN relaxation in a fixed cell, 2 runs (3×3×3 k-mesh, 4 steps): 60 s (60 atoms) and 66 s (59 atoms) on 16 vCPUs (AMD EPYC).", "r²SCAN single point, 5 runs: from 13 s (10 atoms, 864 k-points) to 3.4 min (59 atoms, 144 k-points) on 16 vCPUs, summing to 7.2 min.", "r²SCAN single point (10 atoms, 162 k-points): 16 s on 4 vCPUs (AMD EPYC).", "Together these used 2.6 vCPU-hours.", "Its runs, timed or not, include those on the perfect crystal, but not any shared ones behind its element's energy."]}}